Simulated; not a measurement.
{"formula": "La2Ti2O7", "space_group": "Cmc2_1", "property": "surface energy and band edges", "of": {"face": "(0 1 0)", "termination": "O, with LaO at 0.44 Å beneath it as cut"}, "method": {"name": "r²SCAN on a slab, with HSE06 for the band edges that are marked so", "program": "dft", "known_error": "In our tests on ten faces, ionisation energies were on average 0.4 eV off in HSE06 and 0.8 in r²SCAN, and up to 1.1 and 1.7 too low (MgO), and seven faces' affinities 0.3 and 0.4 eV off on average, and up to 0.9 and 1.2; the surface energy is untested."}, "notes": ["The cut breaks 18.3 La–O (2.46 to 2.74 Å) bonds per nm², for the two new faces together.", "The slab is bare and stoichiometric. A learned potential (PET-OMat) chose its cut and starting positions, from which r²SCAN relaxed it, with its middle held. A reconstruction may have been missed.", "The remaining notes are on the crystal's structure and ground state.", "A real form can lie above another if it is made at high pressure or temperature. DFT can also misrank two forms, as r²SCAN puts rutile above anatase, and hcp Co above bcc.", "In a wide-gap oxide of Ti, V, Nb, Ta, Mo or W, the gap in r²SCAN is typically 0 to 15% below the measured edge of absorption, by our tests."], "caution": "The crystal's structure or ground state is in some doubt; see the notes after the results.", "values": {"surface_energy_J_per_m2": 0.68, "ionisation_energy_eV": 6.72, "electron_affinity_eV": 3.43, "ionisation_energy_hse06_eV": 7.47, "electron_affinity_hse06_eV": 3.04, "gap_at_face_eV": 3.28, "tensile_surface_stress_averaged_over_directions_N_per_m": 1.2, "outer_atoms_move_out_from_slab_middle_A": {"O": -0.06}}, "structure": {"cell": {"a": 3.909, "b": 25.591, "c": 5.581}, "sites": [["La", "4a", 0, 0.0525, 0], ["La", "4a", 0, 0.2022, 0.4169], ["Ti", "4a", 0, 0.337, 0.458], ["Ti", "4a", 0, 0.4392, 0.9972], ["O", "4a", 0, 0.0497, 0.527], ["O", "4a", 0, 0.1536, 0.9998], ["O", "4a", 0, 0.2805, 0.6734], ["O", "4a", 0, 0.2975, 0.1935], ["O", "4a", 0, 0.383, 0.8089], ["O", "4a", 0, 0.4077, 0.3166], ["O", "4a", 0, 0.4889, 0.7369]], "relaxed_in": "r²SCAN", "starting_structure": "a measured one from the Crystallography Open Database", "slab": {"atoms": 44, "thickness_A": 25.6, "surface_cell": {"a": 3.91, "b": 5.58, "gamma": 90.0}}}, "ground_state": {"method": "r²SCAN", "program": "dft", "energy_above_hull_meV_per_atom": 7, "magnetic_order": "none"}, "notes_on_the_results": {"notes": ["The remaining notes are on the crystal's structure and ground state.", "The crystal lies 7 meV per atom above another structure of this formula, a measured one (COD 1001022) in space group P2_1."]}, "run_times": {"this_property": ["The learned potential PET-OMat, first guess at the structure, which DFT may not use (22 atoms): 11 s on 4 vCPUs (AMD EPYC).", "The learned potential PET-OMat, screening and relaxations of candidate slabs, 4 runs: from 8 s (at most 128 atoms) to 9.6 min (at most 128 atoms, 13 faces) on 16 vCPUs (AMD EPYC), summing to 14 min.", "r²SCAN relaxation in a fixed cell, 6 runs (cell with vacuum): from 13 s (22 atoms, 15 k-points, 7 steps) to 4.3 min (198 atoms, 3 k-points, 8 steps) on 16 vCPUs (AMD EPYC), summing to 10 min.", "r²SCAN single point, 5 runs (22 atoms): from 17 s (12 k-points, cell with vacuum) to 29 s (52 k-points) on 4 vCPUs (AMD EPYC), summing to 2.1 min.", "r²SCAN single point, 7 runs (cell with vacuum): from 17 s (66 atoms, 3 k-points) to 2.3 min (198 atoms, 4 k-points) on 16 vCPUs (AMD EPYC), summing to 6.6 min.", "r²SCAN single point with band energies, 3 runs (cell with vacuum): from 48 s (44 atoms, 24 k-points, bands at 33 k-points) to 5.7 min (198 atoms, 4 k-points, bands at 13 k-points) on 16 vCPUs (AMD EPYC), summing to 9.4 min.", "r²SCAN single point with band energies (22 atoms, 36 k-points, bands at 1 k-point): 16 s on 4 vCPUs (AMD EPYC).", "HSE06 single point with band energies (22 atoms, 36 k-points, bands at 2 k-points): 43 s on 16 vCPUs (AMD EPYC).", "HSE06 single point, 2 runs (cell with vacuum): 2.9 min (22 atoms, 12 k-points) and 40 min (66 atoms, 3 k-points) on 16 vCPUs (AMD EPYC).", "HSE06 single point (132 atoms, 3 k-points, cell with vacuum): 82 min on 32 vCPUs (Intel Xeon).", "Together these used 66 vCPU-hours.", "These runs were for 3 cuts of its faces together."]}}